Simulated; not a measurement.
{"material": "amorphous SiO₂/largely crystalline HfO₂ with an oxide layer of 75% Sr and 25% Tc", "family": "dipole layers between amorphous silica and largely crystalline hafnia", "design": {"dopant": "Tc", "codopant": "Sr", "share": 75}, "added_cations_1e14_per_cm2": {"Sr": 5.44, "Tc": 1.81}, "method": "Learned potentials made this structure. NEP89 quenched the two films, and PET-MAD relaxed them, and then, with every mass set to 25 u, melted the middle of the stack at 5000 K, held it at 3200 K for 4.5 ps, cooled it to 1400 K in 9 ps and then to 100 K, and relaxed it. r²SCAN at 500 eV (PAW, Γ point, dipole correction) then relaxed it for up to 12 steps, towards 0.12 eV/Å. Atoms tagged 0 stayed where the potentials put them, and those tagged 2 moved as one body. The undoped stacks' and crystalline oxides' values were calculated beforehand in the DFT code, with the same PAW files. A threshold shift is the vacuum step of a blank, which is the same stack with a layer of HfO₂, less this stack's. In trials with Tc alone, no chain of bonds joined the silica to the hafnia in 8 of 11 cells. The shift of such a cell is that of two separate faces with the oxide between them, and not of a bonded gate stack.", "check_against_measurements": "This method missed its check: for six elements, differences between mean shifts were 0.32 V off, where 0.25 was allowed and predicting no change gives 0.44. That supports a large change's direction, and not its size. The other quantities are unchecked. Measured with Sr alone, in other stacks: the most negative of five caps of unknown dose (Kirsch et al., Applied Physics Letters, 2008), whose shifts were 0.25 to 0.6 V in size (Sivasubramani et al., VLSI Symposium 2007). No measured shift was compared for Tc.", "limits": "There is no silicon channel, gate metal or fixed charge, and the layer was put at the interface by hand. The potentials have no explicit long-range electrostatics. PET-MAD's energies favour large dipoles more than r²SCAN's do, so it probably exaggerates differences between layers. The slab's free faces can set its gap. The melt's height is fixed by an assumed volume for each oxide, which the added thickness mostly repeats.", "note": "This is one small glass. Its step scatters from glass to glass by 0.6 to 1.2 V, depending on the layer, so only the mean of many is a prediction. A state's shares are as the DFT code divides it among the atoms, and another division would give other shares.", "zero_of_the_shifts": "The blank only adds HfO₂ to HfO₂, which should shift nothing, yet its vacuum step lies 0.26 ± 0.05 V from that of the stack with no layer, for an unknown cause. So the zero of these shifts is unsure by about that much, and those from the blank were mostly more negative than the measured ones.", "threshold_shift_of_all_cells_V": {"mean": -0.883, "standard_error": 0.09, "cells": 110, "mean_from_the_stack_with_no_layer": -0.602}, "r2SCAN": {"vacuum_step_hafnia_less_silica_eV": -0.711, "slab_gap_eV": 1.657, "highest_filled_state_shares": {"O": 0.94, "Si": 0.02, "Hf": 0.02, "Sr": 0.01, "Tc": 0.0}, "lowest_empty_state_shares": {"O": 0.5, "Si": 0.0, "Hf": 0.01, "Sr": 0.01, "Tc": 0.48}, "threshold_shift_V": -0.173, "largest_force_left_eV_per_angstrom": 0.073, "dopants": {"Sr": {"effective_coordination_number": 5.13, "oxygen_bond_angstrom": 2.516, "share_of_its_oxygens_on_Si": 0.36, "share_of_its_oxygens_on_Hf": 0.43}, "Tc": {"effective_coordination_number": 4.23, "oxygen_bond_angstrom": 1.745, "share_of_its_oxygens_on_Si": 0.0, "share_of_its_oxygens_on_Hf": 0.33}}, "Si_O_Si_bridges": 46, "oxygens_on_one_Si": 4, "O_O_bonds": 0}, "structure_from_the_learned_potentials": {"cell_angstrom": [10.5, 10.5, 30.0], "elements": "O Si O O O O Si O O O Si O O Si O O Si Si Si O O Si O O O Si Si O Si O O O Si O O Si Si O O Si O Si O Si O O O O Si Si O O Si O O Si O O Si O O O O O O O Si O O O Si O O O Hf O O O O O Hf O O Hf O O Hf O O O Hf O O O Hf O O O Hf O Hf O O O O O O O O O O O Hf O O Hf Hf Hf O O Hf O O Hf Hf Hf Hf Hf Hf Hf O O O Hf Hf Hf O O O O O O Hf O O Sr O O Sr O O O Tc O O Sr O O O O Tc Sr O Sr Sr", "tags": "010010001011001101110100101100110100100110001000000100100001011101101111112212221112112212212112212111222112122222112122222121222111111121111212111111111111111111111", "positions_angstrom": [[7.891, 5.193, 6.476], [9.299, 1.954, 10.719], [6.822, 0.282, 8.206], [1.609, 0.13, 8.156], [1.897, 1.335, 10.412], [0.536, 1.276, 6.035], [8.693, 3.921, 7.14], [8.406, 7.182, 8.177], [3.799, 0.677, 12.117], [0.491, 7.145, 8.07], [8.868, 4.726, 10.206], [7.861, 1.892, 9.969], [2.058, 3.404, 5.526], [9.74, 7.282, 9.116], [9.651, 6.112, 10.229], [7.009, 8.724, 10.015], [4.563, 2.6, 8.415], [2.37, 7.322, 11.891], [3.374, 4.578, 11.507], [7.368, 4.879, 10.808], [5.439, 8.671, 7.909], [10.123, 8.521, 11.738], [3.94, 5.146, 5.387], [1.858, 6.798, 5.797], [3.039, 4.93, 9.949], [4.308, 0.776, 6.086], [5.984, 5.688, 10.964], [0.72, 7.29, 11.921], [6.03, 9.64, 9.06], [7.02, 7.79, 6.003], [6.157, 9.484, 12.432], [6.241, 1.535, 12.231], [7.302, 1.797, 8.472], [9.98, 8.6, 10.075], [4.41, 7.724, 5.642], [0.564, 7.515, 6.473], [7.002, 8.36, 11.59], [9.622, 7.086, 5.845], [4.414, 2.258, 5.337], [3.2, 1.841, 11.158], [9.2, 1.349, 12.155], [1.221, 1.483, 8.959], [6.127, 2.892, 8.512], [3.434, 6.524, 6.123], [4.987, 4.69, 11.77], [3.928, 3.719, 7.46], [5.436, 10.142, 5.729], [4.317, 1.161, 7.678], [8.194, 6.815, 6.597], [3.628, 3.622, 5.871], [8.135, 2.38, 7.188], [2.648, 5.726, 12.393], [0.884, 2.815, 6.455], [3.536, 6.479, 7.733], [10.185, 1.499, 9.432], [1.424, 10.497, 6.534], [8.848, 4.271, 8.701], [2.868, 0.084, 5.798], [5.616, 8.594, 6.292], [9.58, 3.579, 11.075], [0.703, 9.109, 6.216], [6.261, 6.966, 11.894], [2.843, 3.162, 12.055], [5.137, 10.384, 10.178], [10.112, 3.799, 6.367], [4.1, 2.468, 9.955], [3.669, 6.313, 9.326], [1.507, 2.741, 7.972], [5.284, 6.175, 9.596], [8.516, 8.256, 12.171], [5.392, 0.318, 11.764], [3.021, 7.431, 10.359], [7.77, 8.924, 19.497], [6.989, 5.926, 16.434], [10.104, 0.633, 23.133], [8.356, 10.017, 22.846], [5.522, 4.008, 20.104], [6.604, 9.695, 24.658], [8.355, 7.293, 22.654], [8.352, 2.043, 22.647], [9.892, 4.707, 18.768], [1.736, 1.693, 15.556], [7.666, 1.956, 14.986], [4.853, 8.547, 24.235], [8.421, 6.196, 18.751], [3.388, 9.295, 17.246], [1.353, 8.549, 24.239], [1.352, 4.77, 22.849], [1.567, 0.703, 18.87], [4.853, 10.018, 22.844], [8.353, 3.294, 24.233], [6.394, 3.45, 17.438], [8.354, 4.768, 22.847], [0.922, 6.218, 18.602], [8.512, 7.337, 20.44], [3.105, 2.002, 24.602], [3.108, 7.253, 24.611], [10.266, 8.376, 20.314], [6.604, 5.882, 23.138], [3.111, 0.655, 21.032], [2.001, 7.705, 17.42], [10.066, 5.874, 20.966], [4.851, 4.77, 22.847], [6.6, 7.254, 24.606], [6.602, 2.002, 24.6], [3.121, 6.248, 21.023], [10.451, 3.179, 19.949], [4.85, 7.294, 22.651], [3.014, 6.74, 16.091], [4.851, 2.044, 22.647], [10.1, 2.001, 24.606], [1.353, 10.019, 22.846], [3.103, 0.633, 23.132], [1.35, 7.296, 22.656], [2.437, 8.315, 19.441], [8.581, 2.208, 20.56], [8.355, 8.546, 24.237], [7.656, 2.051, 16.903], [3.102, 9.695, 24.659], [1.35, 2.046, 22.649], [4.852, 3.294, 24.233], [10.105, 9.693, 24.662], [10.101, 7.251, 24.615], [1.233, 7.027, 20.494], [10.103, 5.884, 23.14], [1.406, 1.89, 20.493], [1.352, 3.297, 24.235], [6.605, 0.631, 23.131], [3.102, 5.885, 23.139], [6.557, 10.465, 19.17], [10.087, 0.881, 21.042], [2.852, 3.215, 20.401], [6.666, 1.141, 20.936], [6.596, 4.901, 18.747], [4.81, 7.183, 20.4], [4.607, 2.388, 20.564], [6.602, 4.443, 24.66], [6.618, 6.435, 20.951], [1.186, 3.634, 17.36], [9.188, 3.594, 17.229], [6.728, 0.141, 17.194], [10.103, 4.442, 24.663], [3.295, 10.184, 19.058], [3.101, 4.443, 24.662], [9.833, 1.256, 16.481], [1.533, 5.759, 14.59], [2.899, 8.234, 13.053], [0.693, 8.73, 16.477], [1.832, 9.824, 14.448], [8.266, 1.23, 18.867], [9.83, 6.276, 15.895], [0.07, 9.608, 12.805], [8.215, 6.47, 15.355], [8.076, 5.625, 13.876], [5.213, 6.462, 18.593], [8.342, 10.448, 13.827], [0.04, 3.613, 14.81], [4.753, 1.126, 18.973], [5.022, 9.091, 19.765], [7.825, 8.137, 15.128], [0.427, 2.634, 16.176], [9.976, 9.946, 18.453], [8.137, 3.975, 19.775], [7.585, 3.215, 13.029], [5.283, 7.954, 16.652]]}, "structure_after_r2SCAN": {"cell_angstrom": [10.5, 10.5, 30.0], "elements": "O Si O O O O Si O O O Si O O Si O O Si Si Si O O Si O O O Si Si O Si O O O Si O O Si Si O O Si O Si O Si O O O O Si Si O O Si O O Si O O Si O O O O O O O Si O O O Si O O O Hf O O O O O Hf O O Hf O O Hf O O O Hf O O O Hf O O O Hf O Hf O O O O O O O O O O O Hf O O Hf Hf Hf O O Hf O O Hf Hf Hf Hf Hf Hf Hf O O O Hf Hf Hf O O O O O O Hf O O Sr O O Sr O O O Tc O O Sr O O O O Tc Sr O Sr Sr", "tags": "010010001011001101110100101100110100100110001000000100100001011101101111112212221112112212212112212111222112122222112122222121222111111121111212111111111111111111111", "positions_angstrom": [[7.891, 5.193, 6.476], [9.306, 1.925, 10.69], [6.822, 0.282, 8.206], [1.609, 0.13, 8.156], [1.851, 1.46, 10.439], [0.536, 1.276, 6.035], [8.693, 3.921, 7.14], [8.406, 7.182, 8.177], [3.686, 0.606, 12.091], [0.491, 7.145, 8.07], [8.902, 4.726, 10.204], [7.866, 1.923, 9.952], [2.058, 3.404, 5.526], [9.74, 7.282, 9.116], [9.696, 6.109, 10.228], [7.08, 8.806, 10.005], [4.563, 2.6, 8.415], [2.434, 7.368, 11.858], [3.455, 4.623, 11.511], [7.396, 4.935, 10.769], [5.439, 8.671, 7.909], [10.22, 8.598, 11.675], [3.94, 5.146, 5.387], [1.858, 6.798, 5.797], [3.13, 4.923, 9.946], [4.308, 0.776, 6.086], [6.046, 5.79, 10.966], [0.787, 7.354, 11.902], [6.03, 9.64, 9.06], [7.02, 7.79, 6.003], [6.231, 9.626, 12.4], [5.92, 1.715, 11.883], [7.302, 1.797, 8.472], [10.005, 8.619, 10.025], [4.41, 7.724, 5.642], [0.564, 7.515, 6.473], [7.086, 8.484, 11.588], [9.622, 7.086, 5.845], [4.414, 2.258, 5.337], [3.206, 1.871, 11.172], [9.103, 1.288, 12.099], [1.221, 1.483, 8.959], [6.127, 2.892, 8.512], [3.434, 6.524, 6.123], [5.057, 4.797, 11.797], [3.928, 3.719, 7.46], [5.436, 10.142, 5.729], [4.317, 1.161, 7.678], [8.194, 6.815, 6.597], [3.628, 3.622, 5.871], [8.135, 2.38, 7.188], [2.684, 5.767, 12.362], [0.884, 2.815, 6.455], [3.536, 6.479, 7.733], [10.171, 1.453, 9.396], [1.424, 10.497, 6.534], [8.848, 4.271, 8.701], [2.868, 0.084, 5.798], [5.616, 8.594, 6.292], [9.598, 3.55, 11.052], [0.703, 9.109, 6.216], [6.359, 7.072, 11.886], [2.95, 3.205, 12.096], [5.024, 10.264, 10.142], [10.112, 3.799, 6.367], [4.064, 2.457, 9.928], [3.703, 6.329, 9.318], [1.507, 2.741, 7.972], [5.32, 6.251, 9.603], [8.609, 8.38, 12.151], [5.293, 0.313, 11.687], [3.009, 7.439, 10.295], [7.762, 8.781, 19.11], [6.994, 5.707, 16.01], [10.137, 0.537, 22.693], [8.39, 9.921, 22.406], [5.595, 3.89, 19.758], [6.638, 9.599, 24.218], [8.388, 7.197, 22.214], [8.385, 1.948, 22.207], [9.969, 4.656, 18.369], [1.63, 1.665, 15.465], [7.438, 1.807, 14.662], [4.886, 8.451, 23.795], [8.461, 6.098, 18.296], [3.369, 9.243, 16.761], [1.386, 8.453, 23.799], [1.386, 4.674, 22.409], [1.593, 0.691, 18.404], [4.886, 9.922, 22.404], [8.386, 3.198, 23.793], [6.369, 3.351, 17.097], [8.387, 4.672, 22.407], [0.947, 6.186, 18.196], [8.536, 7.208, 20.022], [3.138, 1.906, 24.162], [3.141, 7.157, 24.171], [10.249, 8.29, 19.972], [6.637, 5.786, 22.698], [3.132, 0.554, 20.577], [1.952, 7.674, 17.012], [10.118, 5.758, 20.492], [4.884, 4.674, 22.407], [6.633, 7.158, 24.166], [6.636, 1.906, 24.16], [3.15, 6.204, 20.563], [10.496, 3.083, 19.481], [4.883, 7.198, 22.211], [2.985, 6.646, 15.748], [4.884, 1.948, 22.207], [10.133, 1.905, 24.166], [1.386, 9.923, 22.406], [3.136, 0.537, 22.692], [1.383, 7.2, 22.216], [2.345, 8.34, 18.993], [8.601, 2.111, 20.13], [8.388, 8.45, 23.797], [7.528, 1.871, 16.559], [3.135, 9.599, 24.219], [1.383, 1.95, 22.209], [4.885, 3.198, 23.792], [10.138, 9.597, 24.222], [10.134, 7.155, 24.175], [1.261, 6.99, 20.077], [10.136, 5.788, 22.7], [1.446, 1.827, 20.063], [1.385, 3.201, 23.795], [6.638, 0.535, 22.691], [3.135, 5.789, 22.699], [6.553, 10.307, 18.792], [10.119, 0.798, 20.59], [2.909, 3.126, 19.956], [6.684, 1.018, 20.524], [6.628, 4.801, 18.391], [4.858, 7.085, 19.979], [4.648, 2.274, 20.135], [6.636, 4.347, 24.22], [6.656, 6.3, 20.513], [0.981, 3.887, 16.741], [9.164, 3.332, 16.883], [6.704, -0.065, 16.81], [10.136, 4.346, 24.223], [3.296, 10.14, 18.587], [3.134, 4.347, 24.222], [9.66, 1.097, 16.012], [1.576, 5.296, 14.515], [3.111, 8.316, 12.894], [0.621, 8.706, 16.119], [2.05, 9.876, 14.302], [8.241, 1.098, 18.471], [9.847, 6.091, 15.634], [0.24, 9.725, 12.652], [8.257, 6.333, 15.034], [8.18, 5.562, 13.517], [5.26, 6.363, 18.176], [8.657, 10.363, 13.93], [-0.164, 3.326, 14.306], [4.796, 1.032, 18.528], [4.984, 8.982, 19.326], [7.856, 8.005, 14.886], [0.203, 2.577, 15.806], [9.998, 9.885, 18.141], [8.207, 3.896, 19.366], [7.43, 3.128, 12.807], [5.236, 7.806, 16.187]]}, "run_times": ["melt and quench of 2 cells with the learned potential PET-MAD, 64 runs (165 atoms): 2,570 to 5,866 s each on 4 vCPUs (AMD EPYC, Intel Xeon).", "r²SCAN relaxation, 127 runs (165 atoms): 171 to 1,228 s each on 16 vCPUs (AMD EPYC, Intel Xeon).", "HSE06 single point, 4 runs (165 atoms): 699 to 2,235 s each on 16 vCPUs (AMD EPYC, Intel Xeon)."]}